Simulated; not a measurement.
{"formula": "ZrRh6Ga5", "space_group": "Cmmm", "property": "optical response and colour of a metal", "method": {"name": "r²SCAN", "program": "dft", "known_error": "In our tests on 21 metals, its reflectance near 633 nm missed the measured one by 4 percentage points in the median, but by 19 to 28 in copper, TiN and AuAl₂, and in an earlier test by 38 in VN."}, "notes": ["The spectrum is that of independent particles, without local fields or spin–orbit coupling. The free electrons' damping isn't calculated, but taken as 0.1 eV. The transitions between bands are smeared by 0.1 eV, and their lifetimes, which would smooth peaks and dips, are left out.", "A reflectance is a flat surface's at normal incidence, and the colour is that of its mirror reflection in daylight. They and ε are means over polarisations. The film is free-standing and has that mean ε, and the sunlight is AM1.5G. The sphere is far smaller than the wavelength, and a value for a range is a mean over photon energy.", "The lowest plasmon is taken as the first energy at which ε₁ rises through zero with an ε₂ under 2, or under 5 if that zero is sharp. The strongest peak of energy loss can lie far higher. Over 8 eV ε₁ often grazes zero, so the plasmon can be many eV wide, and another zero could have counted. Its energy hasn't been tested against measurement."], "structure": {"cell": {"a": 4.194, "b": 12.58, "c": 6.462}, "sites": [["Zr", "2a", 0, 0, 0], ["Rh", "4l", 0, 0.5, 0.2658], ["Rh", "8n", 0, 0.1702, 0.2565], ["Ga", "2d", 0, 0, 0.5], ["Ga", "4i", 0, 0.3323, 0], ["Ga", "4j", 0, 0.3348, 0.5]], "relaxed_in": "r²SCAN", "starting_structure": "a calculated one from the Alexandria database"}, "values": {"unscreened_plasma_energy_of_free_electrons_eV": 3.77, "least_unscreened_plasma_energy_over_polarisations_eV": 2.78, "polarisation_of_plasmon_and_onset": "along c", "lowest_plasmon_eV": 18.59, "interband_onset_eV": null, "reflectance_percent": {"450 nm": 48, "550 nm": 47, "633 nm": 47, "650 nm": 47}, "permittivity_at_633_nm": {"ε1": 7.9, "ε2": 17}, "interband_ε2": {"0.5 eV": 34, "0.75 eV": 24, "1 eV": 27, "1.25 eV": 24, "1.5 eV": 20, "2 eV": 17, "3 eV": 17, "5 eV": 9.6}, "colour_CIELAB": {"L*": 74, "a*": 0, "b*": -1, "C*": 1}, "sunlight_absorbed_by_an_opaque_piece_percent": 48, "daylight_through_a_10_nm_film_percent": 25, "width_of_hyperbolic_range_eV": 0.0, "absorption_of_a_small_sphere_in_water_um2_per_um3": {"400 to 700 nm": 12, "700 to 1350 nm": 5.5}, "mean_interband_ε2_from_800_to_2500_nm": 25}, "ground_state": {"method": "r²SCAN", "program": "dft", "energy_above_hull_meV_per_atom": 7, "magnetic_order": "none"}, "notes_on_the_results": {"notes": ["The free electrons' plasma energy is 3.77 eV (3.3 along a, 2.8 along b and 4.9 along c). The plasmon is given for light polarised along c, where the crystal conducts best. That polarisation's ε₁ first rises through zero at 1.72 eV, but with an ε₂ of 16 that is too damped to count as a plasmon. The lowest zero that is sharp, or has little loss, is the plasmon at 18.59 eV.", "For light polarised along c, the ε₂ of the transitions between bands is already over 1 at 0.3 eV, the lowest energy that is looked at, so no onset is given. A clear window, in which it stays under 1 just above the plasmon, is looked for only where the plasmon lies under 5 eV.", "At 633 nm, depending on the polarisation, it reflects 43% along a, 48% along b and 50% along c, a contrast of 7 points.", "The absorption of a small sphere of it in water has no strong, clear peak between 0.5 and 5 eV, but rises to 46 μm² per μm³ by 5 eV. The sphere's plasmon needs ε₁ near −3.5 and a small ε₂.", "From 5.64 eV to 6.97 eV, ε₁ is negative for one polarisation and positive for another, and that is the widest of several such stretches. But to count as hyperbolic it has to be larger in size than ε₂ in both, and no such range is 0.05 eV wide. Within that stretch it comes nearest at 6.56 eV, where ε is 0.74 + 8.8i along a, 0.66 + 9.7i along b and −0.53 + 7.9i along c."]}, "run_times": {"this_property": ["r²SCAN single point with independent-particle optics (12 atoms, 384 k-points, 179 bands, k·p interpolation between the k-points): 1.9 min on 4 vCPUs (AMD EPYC)."]}}